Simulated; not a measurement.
{"property": "binding energies and charge levels of a defect pair", "host": "wurtzite ZnO", "formula": "ZnO", "space_group": "P6_3mc", "defect": "Ga on a site of Zn next to In on a site of Zn", "symbol": "Ga_Zn–In_Zn", "method": "The defects' values and the gaps are calculated by DFT, and not measured. The main ones are the hybrid HSE06's, with PBE0's and r²SCAN's beside them where those were obtained. The program is the DFT code, a plane-wave PAW code, at 420 eV, with one mean-value k-point in each supercell. In every functional the cell is held at r²SCAN's lattice, and the host's sites and the distances between them are r²SCAN's. At each charge r²SCAN relaxed many starts in the small cell (sites, bonds made or broken, spins and random moves), and the best of those in the main cell. HSE06 then relaxed the best few at the charges that might be stable, with further starts where a carrier might settle on one atom. PBE0, whose gap is wider, relaxed HSE06's lowest states again. Charged cells have Kumagai and Oba's correction (Phys. Rev. B 89, 195205), by our own code, with the static permittivity. Band edges are the perfect crystal's in the same functional, a hybrid's from a coarse mesh plus r²SCAN's change to a fine one, and they aren't shifted to the measured gap. As a check of the size, r²SCAN's lowest structures were relaxed again in the large cell. There is no spin–orbit coupling, dispersion term or vibrational energy. Each run's spin is collinear and fixed. Open shells with no net spin were tried only on dangling bonds in a covalent crystal, or where some moments had turned over by themselves. Holes on separate anions were mostly tried only with parallel spins, so their net spin is undecided.", "known_error": "Against 60 measured levels of pairs, most of them in Si and none a deep one in an oxide, this method's HSE06 missed by 0.09 eV on average and by at most 0.42, so close levels or spins may be in the wrong order, and 14 of the 60 came out metastable or at or beyond a band's edge. Against 18 measured binding energies HSE06 missed by 0.21 eV on average and by at most 0.74, nearly always binding too strongly. Other functionals' values weren't checked against measurements. Levels in wide-gap oxides and nitrides are probably less sure, since they move with the share of exact exchange. The large cell moved about 95% of r²SCAN's levels and bindings by 0.09 eV or less, though it tends to move a layered host's further. Searching 61 defects again, with three times the random moves, found a lower state in HSE06 for 5 of them, by 0.2 to 0.5 eV, and at 7 of 183 stable charges.", "definitions": "The two parts are nearest neighbours of their kinds of site, and an interstitial lies beside its partner or on an atom beside it. A binding energy is the separate parts' energy less the pair's, so it's positive where they attract. At a fixed charge the parts share it in the cheapest way that their counted states allow, which may leave a hole (h⁺) or an electron (e⁻) to the crystal. At a given Fermi level each has its own stable charge, and electrons come and go at that level. A neutral defect is the lowest of its neutral state and its charged ones with their carriers given to the crystal, at the band's edge or self-trapped. Each charge has the lowest sites, shape and spin that were found for it, so a level may join states on unlike sites. Levels are thermodynamic. Stable charges, structures and unlabelled values are HSE06's. A level at or just beyond an edge is of a localised state, and may lie inside the real gap, above all where HSE06's is too narrow. Another functional's values are for the same charges, from its own valence band, and may lie outside its own gap. They're left out where no such state was obtained in it, or its lowest isn't counted. A state isn't counted if a carrier has over 30% of its weight spread on the far half of the atoms, so shallow, hydrogen-like levels are missing, and such a donor or acceptor shows as charged across the gap. Nor is one in which the host breaks down at an extreme charge, by joining its anions with more holes than the parts bring or by further atoms leaving their sites, though most that have a milder charge's shape do count, as do most pairs with v_O at +2. Such states weren't searched in full. A state's energy is its cell's less the perfect cell's, with its electrons exchanged at the valence band's top and no reservoir for its atoms. Its nearest atoms are in Å from its middle. An atom's moment is the spin in its share of the cell, which can be a neighbour's dangling bond's. A small v is a vacancy.", "notes_with_values_in_HSE06_unless_they_name_another_method": [], "band_gap_eV": {"HSE06": 2.53, "PBE0": 3.21, "r2SCAN": 1.24}, "binding_energies": {"at_fixed_charge": [{"reaction": "Ga_Zn(+1) + In_Zn(+1) → Ga_Zn–In_Zn(+2)", "binding_eV": {"HSE06": -0.49, "PBE0": -0.49, "r2SCAN": -0.47, "r2SCAN_in_the_large_cell": -0.47}}], "by_fermi_level_in_HSE06": [{"fermi_level": "the valence band's top", "reaction": "Ga_Zn(+1) + In_Zn(+1) → Ga_Zn–In_Zn(+2)", "binding_eV": {"HSE06": -0.49}}, {"fermi_level": "mid-gap", "reaction": "Ga_Zn(+1) + In_Zn(+1) → Ga_Zn–In_Zn(+2)", "binding_eV": {"HSE06": -0.49}}, {"fermi_level": "the conduction band's bottom", "reaction": "Ga_Zn(+1) + In_Zn(+1) → Ga_Zn–In_Zn(+2)", "binding_eV": {"HSE06": -0.49}}], "between_neutral_defects_in_HSE06": {"binding_eV": {"HSE06": -0.49}, "with_their_carriers_in_the_crystal": ["Ga_Zn–In_Zn(+2)", "Ga_Zn(+1)", "In_Zn(+1)"]}, "further_apart_in_r2SCAN": {"charge": 2, "about": "Some pairings beyond nearest neighbours, on the nearest pair's kinds of site, each relaxed once at its spin, with no search. A negative energy means that it's bound more strongly.", "pairings": [{"sites_apart_Å": 4.56, "energy_above_the_nearest_pair_eV": {"r2SCAN": -0.15}}, {"sites_apart_Å": 4.56, "energy_above_the_nearest_pair_eV": {"r2SCAN": -0.14}}, {"sites_apart_Å": 4.56, "energy_above_the_nearest_pair_eV": {"r2SCAN": -0.13}}, {"sites_apart_Å": 4.56, "energy_above_the_nearest_pair_eV": {"r2SCAN": -0.12}}]}}, "stable_charges_in_HSE06": [2], "charge_transition_levels": [], "parts_alone": {"Ga_Zn": {"stable_charges_in_HSE06": [1], "charge_transition_levels": []}, "In_Zn": {"stable_charges_in_HSE06": [1], "charge_transition_levels": []}}, "states": [{"method": "HSE06", "charge": 2, "stable_for_fermi_levels_eV": [0.0, 2.53], "net_spin_μB": 0, "structure": "One Ga lies on a 4-fold site of Zn, with 4 O at 1.84 to 1.89 Å. One In lies on a 4-fold site of Zn, with 4 O at 2.03 to 2.08 Å. Those two atoms are 3.32 Å apart.", "energy_eV": {"HSE06": -2751.475}, "of_which_Kumagai_Oba_correction_eV": 0.92, "nearest_atoms": ["Ga -1.66 0.00 0.02", "In 1.66 0.00 -0.02", "O -3.16 -0.90 -0.57", "O -1.59 1.76 -0.57", "O -1.60 -0.01 1.88", "O -0.13 -0.91 -0.59", "O 3.32 -0.99 -0.64", "O 1.62 1.94 -0.64", "O 1.62 -0.01 2.03"]}], "search": {"charges_tried": [0, 1, 2], "r2SCAN_relaxations_in_the_small_cell": 144, "r2SCAN_relaxations_in_the_main_cell": 5, "HSE06_relaxations": 1}, "host_crystal": {"lattice": "relaxed in r²SCAN", "primitive_cell_Å": ["3.2351 0.0000 0.0000", "-1.6176 2.8017 0.0000", "0.0000 0.0000 5.2112"], "atoms_Å": ["Zn 0.0000 1.8678 5.2096", "Zn 1.6176 0.9339 2.6040", "O 0.0000 1.8678 1.9767", "O 1.6176 0.9339 4.5823"], "static_permittivity_in_r2SCAN_xx_yy_zz": [8.8, 8.8, 9.7], "supercells": {"small": {"atoms": 72, "nearest_image_Å": 10}, "main": {"atoms": 140, "nearest_image_Å": 12.4, "matrix": [[2, 4, -1], [1, -3, -1], [-4, -3, -1]], "k_point": [0.23, -0.23, 0.25]}, "large": {"atoms": 280, "nearest_image_Å": 16}}}, "run_times": ["search of many r²SCAN relaxations, four at a time, in the small cell, 7 runs (72 atoms): 346 to 932 s each on 16 vCPUs (AMD EPYC).", "r²SCAN relaxation, in the main cell, 10 runs: 40 to 173 s each on 8 vCPUs (AMD EPYC, Intel Xeon).", "HSE06 band edges, in the primitive cell (4 atoms): 8 s on 32 vCPUs (AMD EPYC).", "r²SCAN band edges, in the primitive cell, 2 runs (4 atoms): 5 to 10 s each on 32 vCPUs (AMD EPYC).", "HSE06 relaxation, in the main cell, 2 runs: 5 to 6 s each on one H100.", "r²SCAN relaxation, in the large cell: 57 s on 32 vCPUs (AMD EPYC).", "r²SCAN relaxation, in the large cell: 5 s on one H100.", "PBE0 relaxation, in the main cell, 2 runs: 5 to 6 s each on one H100.", "PBE0 band edges, in the primitive cell (4 atoms): 7 s on 32 vCPUs (AMD EPYC)."]}